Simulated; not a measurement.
{"layers_of": "EtCp", "formula": "C7H9", "series": "Only the coverage changes.", "abbreviations": {"EtCp": "ethylcyclopentadienyl, C7H9"}, "face": "Ir(100)", "about": "Part of a network of reactions for the thermal atomic layer deposition of Ir on itself. The slab was cut from the crystal at rev-vdW-DF2's lattice (a = 3.859 Å), and is 7.7 Å thick, with its lowest 60% of atoms held. In rev-vdW-DF2 its surface energy is 22% above that of the lowest face that was tried, (111). In rev-vdW-DF2's tests of this slab with Cl, CO and an adatom, a finer k-mesh than the energies' moved an energy of adsorption by up to 0.009 eV (0.5%), a wider cell (where the site was the same) by 0.02 eV (0.9%), and more held layers by 0.06 eV (3.3%), where the percentages are of those energies' mean size. This face is as it was cut. A real clean Ir(100) takes on a denser, nearly hexagonal top layer, which many adsorbates undo, and which wasn't calculated.", "method": "Plane-wave PAW DFT in our DFT code. rev-vdW-DF2 made the structures and vibrations, from starts that learned potentials proposed, and r²SCAN+rVV10, optB88-vdW and RPBE are single points on those structures. optB88-vdW is close kin to rev-vdW-DF2, so their agreement shows little. RPBE has no dispersion, so it binds large fragments too weakly, to the slab and to each other. A star marks what is adsorbed. Energies are electronic, with no zero-point energy unless they say so. PET-MAD ran with D3 dispersion. The slab is Ir80, with its lowest 48 atoms held, in a cell of 1.19 nm² by 30 Å, with a dipole correction. Its k-mesh is 2×2 shifted for structures and 3×3 shifted for energies, which are extrapolated from a Gaussian smearing of 0.2 eV. Each energy had a search for lower electronic states. rev-vdW-DF2's also tested for a magnet, and the other methods have spin only where it found one. Each layer is the lowest that was found with every copy whole and touching the slab, and with no atom of the slab over about 1.8 Å from its site. It has to repeat with the cell, so an order that doesn't fit is missed. Copies may not come within bonding distance, of about 1.25 single bonds, except by metal, Si or B atoms, or as bare P. Nothing here tests a layer against breaking up, or against a compound of the film. The cell holds only a few copies, and some counts can't pack evenly in it. So where the binding jumps, and by how much, depends on the cell as well as on the ligand. ", "known_errors": ["Against 9 binding energies of H, O and small molecules on Ru, Rh and Ir, derived from measurements, the mean absolute error was 0.33 eV (29% of the mean size) in rev-vdW-DF2, 0.49 (43%) in r²SCAN+rVV10, 0.33 (29%) in optB88-vdW and 0.29 (25%) in RPBE. In rev-vdW-DF2, all of them were too strong. RPBE's error is mostly that of NH₃ and two alkanes, which it binds too weakly or not at all. In rev-vdW-DF2, 7 differences between them of over 0.2 eV (0.61 on average) were 25% off, and 100% had the right sign. So rev-vdW-DF2 missed our pass mark (0.2 eV and 25%, with differences under 50% off and 85% right in sign). Trends between faces are barely tested. No measured case had a halogen, a precursor or a large ligand, or was on Mo or a compound.", "Against the 7 densest layers seen in vacuum on Ru and Rh, the mean absolute error was 0.10 of a layer (17% of the mean size) in rev-vdW-DF2, 0.14 (23%) in r²SCAN+rVV10, 0.10 (17%) in optB88-vdW and 0.08 (14%) in RPBE. Ours end where one more molecule binds by under 30 kT, partly at assumed temperatures, and Cl's and Br's were 56% and 31% too dense in rev-vdW-DF2, though slow sticking may limit the measured ones. Against 2 measured falls of binding with coverage on Ru, the mean absolute error was 0.18 eV (41% of the mean size) in rev-vdW-DF2, 0.15 (34%) in r²SCAN+rVV10, 0.18 (40%) in optB88-vdW and 0.07 (16%) in RPBE. So rev-vdW-DF2 met our pass mark (20% in the layers, and 0.2 eV and 50% in the falls). No measured case was of a large ligand, or on Mo or a compound.", "For 42 random fragments and faces, a search twice as long from another seed differed by 0.010 eV a copy on average over 216 counts (4% of their mean change with coverage), and 0.24 at worst, where no atom of the slab had moved by over 0.8 Å. Where one had, it was 0.037 eV a copy on average over 69 counts (11% of their mean change with coverage), and 0.23 at worst.", "In 54 random cases with no spin in the narrower cells, VASP's r²SCAN+rVV10 gave the changes in a copy's mean energy with coverage within 0.011 eV of this program's on average (2.4% of their mean size), and 0.05 eV at worst."], "search": "At each count the learned potential PET-MAD began 48 to 96 relaxations, of ordered and random arrangements and of changes to the lowest. Another learned potential also ranked the lowest, with short anneals. DFT relaxed up to 5 of each count, and a lower one may exist.", "reaction": "7 CH4(g) → (EtCp)* + 9.5 H2(g)", "how_to_read": "A further copy's energy is the mean for those added since the row before. Structures have z from the clean slab's highest atom, and leave out H. Distances between copies leave out H.", "clean_face_in_rev-vdW-DF2": {"sides_Å": [[10.91, 0.0], [0.0, 10.91]], "repeats_of_its_smallest_cell": 16, "work_function_eV": 5.81, "highest_atoms_Å": "Ir 1.36 1.36 -1.82; Ir 1.36 4.09 -1.82; Ir 1.36 6.82 -1.82; Ir 1.36 9.55 -1.82; Ir 4.09 1.36 -1.82; Ir 4.09 4.09 -1.82; Ir 4.09 6.82 -1.82; Ir 4.09 9.55 -1.82; Ir 6.82 1.36 -1.82; Ir 6.82 4.09 -1.82; Ir 6.82 6.82 -1.82; Ir 6.82 9.55 -1.82; Ir 9.55 1.36 -1.82; Ir 9.55 4.09 -1.82; Ir 9.55 6.82 -1.82; Ir 9.55 9.55 -1.82; Ir 0.00 0.00 0.00; Ir 0.00 2.73 0.00; Ir 0.00 5.46 0.00; Ir 0.00 8.19 0.00; Ir 2.73 0.00 0.00; Ir 2.73 2.73 0.00; Ir 2.73 5.46 0.00; Ir 2.73 8.19 0.00; Ir 5.46 0.00 0.00; Ir 5.46 2.73 0.00; Ir 5.46 5.46 0.00; Ir 5.46 8.19 0.00; Ir 8.19 0.00 0.00; Ir 8.19 2.73 0.00; Ir 8.18 5.46 0.00; Ir 8.19 8.19 0.00"}, "layers": [{"copies": 1, "per_nm²": 0.8, "each_further_copy_eV": {"rev-vdW-DF2": 3.89, "r²SCAN+rVV10": 4.4, "optB88-vdW": 3.99, "RPBE": 6.41, "range": "2.52 eV, 54% of their mean size (0.51 eV without RPBE)", "signs": "agree"}, "in_rev-vdW-DF2": {"copies_by_their_bonds": {"C to 1 Ir (×5)": 1}, "bonds_to_the_slab_Å": {"C–Ir": "2.15 to 2.34"}, "mean_bader_charge_e": -0.11, "work_function_eV": 4.78, "largest_move_of_a_slab_atom_Å": 0.11, "structure_Å": "C 8.63 8.68 4.49; C 8.35 9.00 3.01; C 8.82 7.89 2.09; C 10.30 7.59 2.01; C 10.46 6.09 2.04; C 9.09 5.52 2.13; C 8.14 6.58 2.13"}}, {"copies": 2, "per_nm²": 1.7, "each_further_copy_eV": {"rev-vdW-DF2": 4.02, "r²SCAN+rVV10": 4.54, "optB88-vdW": 4.09, "RPBE": 6.83, "range": "2.81 eV, 58% of their mean size (0.52 eV without RPBE)", "signs": "agree"}, "mean_of_all_copies_eV": {"rev-vdW-DF2": 3.95, "r²SCAN+rVV10": 4.47, "optB88-vdW": 4.04, "RPBE": 6.62}, "in_rev-vdW-DF2": {"copies_by_their_bonds": {"C to 1 Ir (×5)": 2}, "bonds_to_the_slab_Å": {"C–Ir": "2.13 to 2.31"}, "to_the_nearest_other_copy_Å": "3.97", "mean_bader_charge_e": -0.22, "work_function_eV": 4.17, "largest_move_of_a_slab_atom_Å": 0.16, "structure_Å": "C 4.13 11.79 3.38; C 5.62 11.68 3.08; C 6.05 10.59 2.09; C 5.39 9.26 2.14; C 6.38 8.22 2.14; C 7.73 8.82 2.03; C 7.53 10.31 2.00; C 12.63 6.08 3.44; C 12.23 4.66 3.04; C 10.96 4.52 2.23; C 9.91 5.50 2.17; C 8.60 4.85 2.03; C 8.85 3.36 2.00; C 10.35 3.18 2.04"}}, {"copies": 3, "per_nm²": 2.5, "each_further_copy_eV": {"rev-vdW-DF2": 4.48, "r²SCAN+rVV10": 5.03, "optB88-vdW": 4.58, "RPBE": 7.47, "range": "2.99 eV, 55% of their mean size (0.55 eV without RPBE)", "signs": "agree"}, "mean_of_all_copies_eV": {"rev-vdW-DF2": 4.13, "r²SCAN+rVV10": 4.65, "optB88-vdW": 4.22, "RPBE": 6.9}, "in_rev-vdW-DF2": {"copies_by_their_bonds": {"C to 1 Ir (×5)": 3}, "bonds_to_the_slab_Å": {"C–Ir": "2.12 to 2.42"}, "to_the_nearest_other_copy_Å": "3.20 to 3.66", "mean_bader_charge_e": -0.28, "work_function_eV": 3.83, "largest_move_of_a_slab_atom_Å": 0.15, "structure_Å": "C 7.79 5.66 4.52; C 7.99 6.11 3.06; C 7.51 5.07 2.05; C 8.05 3.68 2.11; C 6.96 2.74 2.12; C 5.69 3.45 2.04; C 6.00 4.92 1.98; C 6.58 9.66 4.48; C 6.82 9.89 2.98; C 5.52 9.83 2.21; C 4.82 8.54 2.04; C 3.34 8.81 1.99; C 3.18 10.31 2.03; C 4.55 10.89 2.15; C 0.40 2.63 4.52; C 0.19 2.16 3.07; C 0.69 3.18 2.05; C 2.21 3.29 2.00; C 2.56 4.75 2.06; C 1.32 5.50 2.12; C 0.20 4.60 2.09"}}, {"copies": 4, "per_nm²": 3.4, "each_further_copy_eV": {"rev-vdW-DF2": 5.45, "r²SCAN+rVV10": 6.02, "optB88-vdW": 5.52, "RPBE": 8.92, "range": "3.47 eV, 54% of their mean size (0.57 eV without RPBE)", "signs": "agree"}, "mean_of_all_copies_eV": {"rev-vdW-DF2": 4.46, "r²SCAN+rVV10": 5.0, "optB88-vdW": 4.55, "RPBE": 7.41}, "in_rev-vdW-DF2": {"copies_by_their_bonds": {"C to 1 Ir (×5)": 4}, "bonds_to_the_slab_Å": {"C–Ir": "2.10 to 2.30"}, "to_the_nearest_other_copy_Å": "3.23 to 3.34", "mean_bader_charge_e": -0.34, "work_function_eV": 3.61, "largest_move_of_a_slab_atom_Å": 0.24, "structure_Å": "C 9.44 8.41 4.74; C 9.08 9.12 3.42; C 9.14 8.14 2.28; C 10.44 7.50 1.99; C 10.22 6.02 1.94; C 8.73 5.80 1.98; C 8.12 7.13 2.15; C 0.44 2.47 4.60; C 0.26 3.20 3.27; C 0.62 2.33 2.08; C 0.00 0.98 2.07; C 1.02 -0.03 2.09; C 2.34 0.62 2.00; C 2.11 2.10 1.97; C 5.96 0.16 4.57; C 5.71 -0.42 3.17; C 6.08 0.54 2.06; C 7.57 0.80 1.95; C 7.79 2.28 1.99; C 6.46 2.90 2.10; C 5.45 1.89 2.11; C 3.38 7.77 4.65; C 2.81 8.36 3.35; C 3.25 7.59 2.11; C 4.76 7.46 1.98; C 5.09 6.00 2.00; C 3.82 5.27 2.09; C 2.73 6.19 2.11"}}, {"copies": 5, "per_nm²": 4.2, "each_further_copy_eV": {"rev-vdW-DF2": 10.08, "r²SCAN+rVV10": 11.05, "optB88-vdW": 9.81, "RPBE": 12.34, "range": "2.53 eV, 23% of their mean size (1.24 eV without RPBE)", "signs": "agree"}, "mean_of_all_copies_eV": {"rev-vdW-DF2": 5.58, "r²SCAN+rVV10": 6.21, "optB88-vdW": 5.6, "RPBE": 8.39}, "in_rev-vdW-DF2": {"copies_by_their_bonds": {"C to 1 Ir (×5)": 3, "C to 1 Ir (×2)": 1, "C to 1 Ir": 1}, "bonds_to_the_slab_Å": {"C–Ir": "2.10 to 2.34"}, "to_the_nearest_other_copy_Å": "2.91 to 3.15", "mean_bader_charge_e": -0.27, "work_function_eV": 3.71, "largest_move_of_a_slab_atom_Å": 0.14, "structure_Å": "C 5.12 7.61 4.62; C 5.75 8.01 3.27; C 4.92 7.56 2.08; C 4.74 6.05 1.97; C 3.28 5.79 1.99; C 2.59 7.07 2.07; C 3.55 8.14 2.08; C 2.22 2.09 4.64; C 2.45 2.94 3.38; C 2.08 2.18 2.10; C 2.60 0.77 2.04; C 1.48 -0.12 1.99; C 0.23 0.62 1.98; C 0.57 2.07 1.97; C 7.67 1.96 4.68; C 8.60 2.17 3.47; C 7.82 1.98 2.16; C 7.42 0.56 1.95; C 5.92 0.50 1.97; C 5.45 1.90 2.06; C 6.58 2.78 2.06; C -1.82 9.49 6.47; C -0.80 9.94 5.42; C -0.98 9.26 4.09; C 0.03 8.66 3.35; C -0.52 8.04 2.17; C -1.97 8.28 2.23; C -2.20 9.05 3.41; C 11.12 4.80 6.37; C 11.25 5.71 5.14; C 10.12 5.54 4.17; C 10.19 5.13 2.85; C 8.83 5.08 2.26; C 7.97 5.49 3.38; C 8.73 5.76 4.48"}}], "denser_layers": "The search stopped once further copies bound over 3.5 eV more weakly than a lone one on PET-MAD. Beyond 4 in the cell further copies bind over 3.5 eV more weakly than a lone one in rev-vdW-DF2, so those rows are forced packings. A real layer may saturate well before that.", "whether_the_methods_agree_on_further_copies": {"margin_eV": 0.05, "on_each_member's_sign": {"agree": 5, "disagree": 0}, "on_each_pair's_order": {"agree": 10, "disagree": 0}}, "run_times": ["a search for a fragment's layers with the learned potential PET-MAD (176 atoms): 2,734 s on 16 vCPUs (AMD EPYC).", "anneals by molecular dynamics, and relaxations with a learned potential, and not DFT, 5 runs (96 to 160 atoms): 103 to 161 s each on one shared H100.", "relaxations with a learned potential, and not DFT, 5 runs (96 to 160 atoms): 1 to 3 s each on one shared H100.", "rev-vdW-DF2 relaxation of a slab in our DFT code, 21 runs (80 to 160 atoms): 58 to 1,151 s each on 16 vCPUs (AMD EPYC, Intel Xeon).", "rev-vdW-DF2 single point on a slab in our DFT code, with a search for lower electronic states, 7 runs (80 to 160 atoms): 40 to 1,870 s each on 16 vCPUs (AMD EPYC, Intel Xeon).", "r²SCAN+rVV10 single point on a slab in our DFT code, with a search for lower electronic states, 6 runs (80 to 160 atoms): 261 to 1,629 s each on 16 vCPUs (AMD EPYC, Intel Xeon).", "optB88-vdW single point on a slab in our DFT code, with a search for lower electronic states, 6 runs (80 to 160 atoms): 80 to 265 s each on 16 vCPUs (AMD EPYC, Intel Xeon).", "RPBE single point on a slab in our DFT code, with a search for lower electronic states, 6 runs (80 to 160 atoms): 63 to 285 s each on 16 vCPUs (AMD EPYC, Intel Xeon)."]}